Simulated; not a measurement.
{"formula": "CaMgSiO4", "space_group": "Pnma", "property": "relaxed structure and ground state", "method": {"name": "optB88-vdW", "program": "VASP 6.6.1", "in_general": "The crystal is relaxed with density functional theory in VASP, a plane-wave PAW code, using optB88-vdW, a nonlocal van der Waals functional, with spin. DFT starts from a learned potential's guess (PET-MAD or PET-OMat) where that lies near the starting structure, and from the starting structure too where the guess goes far. A few collinear magnetic orders are tried wherever a moment survives, and the relaxation keeps the starting symmetry unless such an order lowers it. All this is at 0 K, for perfectly ordered crystals, without zero-point energy, spin–orbit coupling or a Hubbard U. VASP gives the energies, forces and stresses, and our own optimiser moves the atoms and the cell, with the stress corrected for the finite cutoff."}, "values": {"volume_Å3_per_atom": 12.27, "density_g_per_cm3": 3.03, "formation_energy_eV_per_atom": -3.22, "band_gap_eV": 4.77, "least_direct_gap_eV": 4.77, "magnetic_order": "none"}, "structure": {"cell": {"a": 11.099, "b": 6.386, "c": 4.847}, "sites": [["Ca", "4c", 0.2234, 0.25, 0.4779], ["Mg", "4a", 0, 0, 0], ["Si", "4c", 0.4186, 0.25, 0.9118], ["O", "4c", 0.0522, 0.25, 0.7478], ["O", "4c", 0.4225, 0.25, 0.2481], ["O", "8d", 0.1479, 0.5439, 0.2716]], "relaxed_in": "optB88-vdW", "starting_structure": "a measured one from the Crystallography Open Database", "before_relaxation": {"space_group": "Pnma", "cell": {"a": 11.11, "b": 6.389, "c": 4.828}, "sites": [["Ca", "4c", 0.2232, 0.25, 0.4775], ["Mg", "4a", 0, 0, 0], ["Si", "4c", 0.4184, 0.25, 0.911], ["O", "4c", 0.051, 0.25, 0.746], ["O", "4c", 0.4223, 0.25, 0.2457], ["O", "8d", 0.1475, 0.5457, 0.2733]]}}, "measured": ["Measured at an unlisted temperature: a = 11.110 Å, b = 6.389 Å and c = 4.828 Å (Pilati et al., Acta Crystallographica B, 1995; COD 2101344). The relaxed volume is 0.2% larger. In the measured cell, the relaxed fractional coordinates put every atom within 0.02 Å of its measured place."], "notes_on_the_results": {"notes": ["Relaxed CaMgSiO₄: space group Pnma, 28 atoms in the primitive cell, 12.27 Å³ per atom, 3.03 g/cm³", "Neighbours: Ca has 6 O at 2.29 to 2.47 Å [CaO₆ octahedron, angles 66 to 110°]. Mg has 6 O (2 at 2.09, 2 at 2.12 and 2 at 2.19 Å) [MgO₆ octahedron, angles 76 to 104°]. Si has 4 O (1 at 1.63, 2 at 1.65 and 1 at 1.67 Å) [SiO₄ tetrahedron, angles 102 to 116°]. O1 has 1 Si at 1.67 Å, 2 Mg at 2.09 Å and 1 Ca at 2.31 Å. O2 has 1 Si at 1.63 Å, 2 Mg at 2.19 Å and 1 Ca at 2.47 Å. O3 has 1 Si at 1.65 Å, 1 Mg at 2.12 Å and 2 Ca at 2.29 and 2.41 Å. The shortest Mg–Si distance is 2.71 Å, Ca–Si 3.02 Å, Mg–Mg 3.19 Å, Ca–Mg 3.46 Å and Si–Si 3.77 Å.", "Formation energy: −3.220 eV per atom, from fcc Ca (space group Fm-3m), hcp Mg (space group P6_3/mmc), Si (space group Fd-3m) and O₂ molecules.", "Magnetism: no moments survive from a start with parallel spins.", "Band gap (optB88-vdW): 4.77 eV, direct, at Γ."]}, "run_times": {"this_calculation": ["VASP, optB88-vdW single point, 2 runs (28 atoms): 97 s (60 k-points) and 2.1 min (18 k-points, spin-polarised, light settings) on 32 vCPUs (AMD EPYC).", "The learned potential PET-OMat, finite-difference Hessian to precondition DFT's relaxation (28 atoms): 12 s on 4 vCPUs (Intel Xeon).", "VASP, optB88-vdW relaxation (28 atoms, 18 k-points, 3 steps): 2.4 min on 32 vCPUs (AMD EPYC).", "VASP, optB88-vdW single point with band energies (28 atoms, 24 k-points, bands at 70 k-points): 3.2 min on 32 vCPUs (AMD EPYC).", "Together these used 5.0 vCPU-hours."]}}